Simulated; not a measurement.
{"title": "Infrared bands before and after a step. First ligand exchange, on amorphous InGaZnO₄ with 6.9 OH per nm²: ZnEt₂ binds at O–H and loses Et as C₂H₆", "sort": "first ligand exchange", "process": "Steps of this sort occur in a precursor's half-cycle of atomic layer deposition. These molecules and this surface are one of many combinations that were calculated for comparison, and need not be a working process.", "equation": "O–H* + ZnEt₂ → O–ZnEt* + C₂H₆", "notation": "A star marks what is bound to the surface. Et is ethyl.", "surface": "amorphous InGaZnO₄ with 6.9 OH per nm²", "molecules": ["ZnEt₂, diethylzinc (DEZ)", "C₂H₆, ethane"], "series": [{"series": "on several surfaces: ZnEt₂ binds at X–H and loses Et as C₂H₆", "what_changes": "the surface", "here": "amorphous InGaZnO₄ with 6.9 OH per nm²"}], "method": {"structures": "The slab was cut from a glass that the learned potential PET-MAD-S 1.6 quenched from the melt, and that r²SCAN+rVV10 relaxed to zero stress. Its lower part is held, and carries three split water molecules. That potential placed the water, and annealed the slab, and r²SCAN+rVV10 then chose among several forms. This is one patch of 1.2 nm² of one glass, whose sites differ from each other and from other patches'. A learned potential (or in a few steps a rule) proposed the step's product, and r²SCAN+rVV10 in our DFT code relaxed it and the surface before the step. Lower forms may exist. The periodic cell is 10.83 by 10.76 Å at 88°, with about 10 Å of vacuum along z. For this record each method relaxed all but the 49 held atoms again, in that same cell, by our quasi-Newton optimiser on VASP's forces, to 0.015 eV/Å unless a doubt says otherwise.", "dft": "Plane-wave PAW DFT in VASP 6.6.1, with a cutoff of 520 eV, the Γ point alone, Gaussian smearing of 0.01 eV, a dipole correction, and no spin unless a note says so. A value is r²SCAN+rVV10's unless it names another method.", "vibrations": "Each method's force constants are from central differences of its forces, at ±0.03 Å, or ±0.015 Å for an H on C, N, O, F or another H. Only the atoms whose positions are listed move: the added and the reacting groups, some other groups whose bond to H the step stretches, shortens or turns, and some of the atoms that hold them. The others are held in place, and atoms that a translation of the slab relates share their constants.", "bands": "A band gathers nearby modes with one assignment, and gives their summed intensity and their mean wavenumber, weighted by the intensities of r²SCAN+rVV10's modes. Another method's modes, and those with every moving H replaced by D, are matched by overlap, and left out where that is poor. Modes under 300 cm⁻¹ aren't given, nor the slab's own, nor most that are dark because like groups move out of phase. A band's coupling is the kinetic energy that the held neighbours would have as free masses, as a share of its own. It's stated from 4%, where the band is less sure, and the band is left out from 8%, or from 30% for a ligand's own motion. Some that are given still lie among the slab's own phonons, and would mix with them.", "assignments": "Our code makes the assignments, by each bond's share of the potential energy and the bends' kinetic energies. Shares are rough for bends, and for bonds in a ring or a bridge, so a name with a share under half is unsure too. “On” lists a group's bonded neighbours, and a dash says nothing of a bond's order. Symmetric and antisymmetric compare a bridge's bonds to like atoms, and otherwise the like bonds of the atom that is named first. A skeletal bend changes the directions of the named atom's bonds to heavy atoms. Its share is scaled down above 1100 cm⁻¹, where such motion is mostly recoil. A force constant is the Cartesian one between the bond's two atoms, along the bond, and not a valence one.", "intensities": "An intensity is the usual double-harmonic one, per mole of cells, for only the named directions of the field. The normal one is from the slope of the whole cell's dipole, so it includes the slab's screening, and is that for a field in the vacuum. That slope is found from the forces in fields of ±0.1 V/Å in PBEsol, and otherwise from the displacements. The in-plane one sums both directions, from PBEsol's Born charges by perturbation theory, with no dipole correction. These are rough on so few k-points, and what their sum misses zero by is taken off the slab's own heavy atoms. ", "anharmonicity": "“With anharmonicity” is an estimate for stretches of H, which takes each bond as a Morse oscillator whose exponent is from DFT's forces at ±0.06 Å, with one exponent for all of a carbon's H. It's rough for hydrogen-bonded groups."}, "known_errors": ["Against 27 measured bands of groups on oxides and nitrides, mostly as powders or films, r²SCAN+rVV10's wavenumbers (with anharmonicity for stretches of H, and otherwise harmonic) are a median 1.5% off, or 27 cm⁻¹, with 11 too high. 25 are within 6%, and the worst is 9% off. Of 24 differences of 20 cm⁻¹ or more between like bands, 19 have the right sign, and their median error is 60%. 2 more measured bands couldn't be matched with a calculated one. 1 hadn't finished, and couldn't turn the verdict. That missed our marks, which were a median of 2.5%, nine in ten within 6%, four signs in five, and differences to 50%.", "Intensities weren't checked on surfaces. In 21 measured bands of 8 small gases, r²SCAN+rVV10's are a median 18% off, and lie between 0.7 and 1.6 times the measured ones, which are themselves unsure by 10 to 20%.", "On 10 structures, letting one more shell of atoms move moved the bands above 1200 cm⁻¹ by a median of under 0.1% (at most 0.9%), and moved or split the lower ones by a median 0.7% (at most 7.4%). The former's intensities of over 10 km/mol changed by a median of under 1% (at most 87%).", "On 10 structures, a cutoff of 800 eV with finer grids (or on a metal a finer k-mesh and semicore shells) moved the bands above 1200 cm⁻¹ by a median 0.4% (at most 0.9%), and moved or split the lower ones by a median 0.2% (at most 2.1%). The former's intensities of over 10 km/mol changed by a median 3% (at most 25%).", "Wavenumbers are unscaled, and are for this one structure at rest, with its periodic images moving in phase. Overtones, Fermi resonances, line widths, temperature, other conformers and sites, and coupling to groups that are held are all left out."], "doubts": ["Some of these results are doubtful; see the notes after them."], "before_the_step": {"moving_atoms": "HO₂", "modes_given": "2 of 9", "bands": [{"assignment": "O–H stretch of OH on Ga and In", "at": "O82", "modes": 1, "harmonic_per_cm": {"r²SCAN+rVV10": 3804, "rev-vdW-DF2": 3668, "PBEsol": 3700}, "with_anharmonicity_per_cm": 3618, "harmonic_with_D_per_cm": 2770, "bond_Å": {"r²SCAN+rVV10": 0.962, "rev-vdW-DF2": 0.973, "PBEsol": 0.973}, "force_constant_eV_per_Å2": 49.8}, {"assignment": "bend of OH on Ga and In", "at": "O82", "modes": 1, "harmonic_per_cm": {"r²SCAN+rVV10": 818, "rev-vdW-DF2": 799, "PBEsol": 795}, "harmonic_with_D_per_cm": 646}], "strongest_left_out_for_their_coupling": ["Ga–O stretch of OH on Ga and In", "In–O stretch of OH on Ga and In", "bend of OH on Ga and In"], "agreement": "rev-vdW-DF2's wavenumbers lie a mean 2.9% below r²SCAN+rVV10's. PBEsol's wavenumbers lie a mean 2.8% below r²SCAN+rVV10's.", "positions_Å": "O69 10.28 6.69 15.72; O82 11.79 4.30 15.96; H96 11.30 4.35 16.79"}, "after_the_step": {"moving_atoms": "Ga₂InZn₂C₂H₅O₂", "modes_given": "19 of 42", "bands": [{"assignment": "antisymmetric C–H stretch of CH₃ on C", "at": "C107", "share_percent": 65, "mixed_with": "antisymmetric C–H stretch of CH₂ on C and Zn (35%)", "modes": 3, "harmonic_per_cm": {"r²SCAN+rVV10": 3063, "rev-vdW-DF2": 2984, "PBEsol": 2999}, "range_per_cm": [3053, 3076], "by_field_per_cm": {"normal": 3053, "in_plane": 3074}, "with_anharmonicity_per_cm": 2930, "harmonic_with_D_per_cm": 2267, "normal_intensity_km_per_mol": {"r²SCAN+rVV10": 35, "rev-vdW-DF2": 27, "PBEsol": 20}, "in_plane_intensity_km_per_mol": {"PBEsol": 28}, "bond_Å": {"r²SCAN+rVV10": 1.095, "rev-vdW-DF2": 1.103, "PBEsol": 1.105}, "force_constant_eV_per_Å2": 29.1}, {"assignment": "symmetric C–H stretch of CH₂ on C and Zn", "at": "C108", "modes": 1, "harmonic_per_cm": {"r²SCAN+rVV10": 3020, "rev-vdW-DF2": 2943, "PBEsol": 2953}, "with_anharmonicity_per_cm": 2888, "harmonic_with_D_per_cm": 2194, "normal_intensity_km_per_mol": {"r²SCAN+rVV10": 11, "rev-vdW-DF2": 6.6, "PBEsol": 5.9}, "in_plane_intensity_km_per_mol": {"PBEsol": 6.3}, "bond_Å": {"r²SCAN+rVV10": 1.095, "rev-vdW-DF2": 1.103, "PBEsol": 1.105}, "force_constant_eV_per_Å2": 29.5}, {"assignment": "symmetric C–H stretch of CH₃ on C", "at": "C107", "modes": 1, "harmonic_per_cm": {"r²SCAN+rVV10": 2988, "rev-vdW-DF2": 2915, "PBEsol": 2923}, "with_anharmonicity_per_cm": 2855, "harmonic_with_D_per_cm": 2146, "normal_intensity_km_per_mol": {"r²SCAN+rVV10": 4.4, "rev-vdW-DF2": 7.3, "PBEsol": 7.4}, "in_plane_intensity_km_per_mol": {"PBEsol": 45}, "bond_Å": {"r²SCAN+rVV10": 1.096, "rev-vdW-DF2": 1.104, "PBEsol": 1.106}, "force_constant_eV_per_Å2": 29.0}, {"assignment": "antisymmetric deformation of CH₃ on C", "at": "C107", "modes": 2, "harmonic_per_cm": {"r²SCAN+rVV10": 1486, "rev-vdW-DF2": 1443, "PBEsol": 1424}, "range_per_cm": [1479, 1491], "harmonic_with_D_per_cm": 1071, "normal_intensity_km_per_mol": {"r²SCAN+rVV10": 1.7, "rev-vdW-DF2": 1.2, "PBEsol": 2.3}, "in_plane_intensity_km_per_mol": {"PBEsol": 7.9}}, {"assignment": "scissor of CH₂ on C and Zn", "at": "C108", "modes": 1, "harmonic_per_cm": {"r²SCAN+rVV10": 1445, "rev-vdW-DF2": 1404, "PBEsol": 1383}, "normal_intensity_km_per_mol": {"r²SCAN+rVV10": 0.8, "rev-vdW-DF2": 0.4, "PBEsol": 0.7}, "in_plane_intensity_km_per_mol": {"PBEsol": 0.1}}, {"assignment": "umbrella of CH₃ on C", "at": "C107", "modes": 1, "harmonic_per_cm": {"r²SCAN+rVV10": 1392, "rev-vdW-DF2": 1356, "PBEsol": 1337}, "normal_intensity_km_per_mol": {"r²SCAN+rVV10": 2.3, "rev-vdW-DF2": 2.6, "PBEsol": 2.0}, "in_plane_intensity_km_per_mol": {"PBEsol": 0.4}}, {"assignment": "rock of CH₃ on C", "at": "C107", "share_percent": 44, "mixed_with": "twist of CH₂ on C and Zn (40%)", "modes": 1, "harmonic_per_cm": {"r²SCAN+rVV10": 1253, "rev-vdW-DF2": 1214, "PBEsol": 1201}, "harmonic_with_D_per_cm": 977, "normal_intensity_km_per_mol": {"r²SCAN+rVV10": 0.0, "rev-vdW-DF2": 0.0, "PBEsol": 0.0}, "in_plane_intensity_km_per_mol": {"PBEsol": 2.9}}, {"assignment": "wag of CH₂ on C and Zn", "at": "C108", "share_percent": 51, "mixed_with": "rock of CH₃ on C (39%)", "modes": 1, "harmonic_per_cm": {"r²SCAN+rVV10": 1190, "rev-vdW-DF2": 1156, "PBEsol": 1142}, "harmonic_with_D_per_cm": 987, "normal_intensity_km_per_mol": {"r²SCAN+rVV10": 11, "rev-vdW-DF2": 21, "PBEsol": 19}, "in_plane_intensity_km_per_mol": {"PBEsol": 4.3}}, {"assignment": "C–C stretch of CH₃ on C", "at": "C107", "share_percent": 71, "modes": 1, "harmonic_per_cm": {"r²SCAN+rVV10": 1016, "rev-vdW-DF2": 998, "PBEsol": 1015}, "harmonic_with_D_per_cm": 887, "normal_intensity_km_per_mol": {"r²SCAN+rVV10": 0.0, "rev-vdW-DF2": 0.0, "PBEsol": 0.0}, "in_plane_intensity_km_per_mol": {"PBEsol": 4.7}, "bond_Å": {"r²SCAN+rVV10": 1.531, "rev-vdW-DF2": 1.533, "PBEsol": 1.527}, "force_constant_eV_per_Å2": 17.9}, {"assignment": "rock of CH₃ on C", "at": "C107", "share_percent": 46, "mixed_with": "twist of CH₂ on C and Zn (23%)", "modes": 2, "harmonic_per_cm": {"r²SCAN+rVV10": 955, "rev-vdW-DF2": 930, "PBEsol": 923}, "range_per_cm": [942, 960], "harmonic_with_D_per_cm": 703, "normal_intensity_km_per_mol": {"r²SCAN+rVV10": 0.8, "rev-vdW-DF2": 0.9, "PBEsol": 1.3}, "in_plane_intensity_km_per_mol": {"PBEsol": 8.2}}, {"assignment": "Zn–O stretch of O on Ga, In and Zn", "at": "O82", "share_percent": 41, "mixed_with": "In–O stretch of O on Ga, In and Zn (26%); skeletal bend at Ga on five O (19%)", "modes": 1, "harmonic_per_cm": {"r²SCAN+rVV10": 699, "rev-vdW-DF2": 674, "PBEsol": 677}, "harmonic_with_D_per_cm": 697, "bond_Å": {"r²SCAN+rVV10": 1.874, "rev-vdW-DF2": 1.882, "PBEsol": 1.869}, "force_constant_eV_per_Å2": 11.4}, {"assignment": "rock of CH₂ on C and Zn", "at": "C108", "share_percent": 74, "mixed_with": "rock of CH₃ on C (18%)", "modes": 1, "harmonic_per_cm": {"r²SCAN+rVV10": 635, "rev-vdW-DF2": 621, "PBEsol": 614}, "harmonic_with_D_per_cm": 483, "normal_intensity_km_per_mol": {"r²SCAN+rVV10": 0.0, "rev-vdW-DF2": 0.0, "PBEsol": 0.0}}, {"assignment": "Zn–O stretch of O on two Ga and two Zn", "at": "O69", "share_percent": 25, "mixed_with": "Zn–C stretch of CH₂ on C and Zn (22%)", "modes": 1, "harmonic_per_cm": {"r²SCAN+rVV10": 583, "rev-vdW-DF2": 555, "PBEsol": 561}, "harmonic_with_D_per_cm": 576, "bond_Å": {"r²SCAN+rVV10": 1.918, "rev-vdW-DF2": 1.939, "PBEsol": 1.922}, "force_constant_eV_per_Å2": 8.3}, {"assignment": "Zn–C stretch of CH₂ on C and Zn", "at": "C108", "share_percent": 48, "mixed_with": "Ga–O stretch of O on Ga, In and Zn (24%)", "modes": 1, "harmonic_per_cm": {"r²SCAN+rVV10": 547, "rev-vdW-DF2": 521, "PBEsol": 531}, "bond_Å": {"r²SCAN+rVV10": 1.928, "rev-vdW-DF2": 1.94, "PBEsol": 1.922}, "force_constant_eV_per_Å2": 11.8}, {"assignment": "Ga–O stretch of O on Ga, In and Zn", "at": "O82", "share_percent": 31, "mixed_with": "Zn–O stretch of O on two Ga and two Zn (27%)", "coupling_percent": 6, "modes": 1, "harmonic_per_cm": {"r²SCAN+rVV10": 524, "rev-vdW-DF2": 492, "PBEsol": 501}, "harmonic_with_D_per_cm": 530, "normal_intensity_km_per_mol": {"r²SCAN+rVV10": 20, "rev-vdW-DF2": 17, "PBEsol": 13}, "bond_Å": {"r²SCAN+rVV10": 1.901, "rev-vdW-DF2": 1.914, "PBEsol": 1.902}, "force_constant_eV_per_Å2": 9.9}], "strongest_left_out_for_their_coupling": ["Ga–O stretch of O on two Ga and two Zn"], "agreement": "rev-vdW-DF2's wavenumbers lie a mean 3.2% below r²SCAN+rVV10's, and it agrees on the order of 21 of 21 pairs of bands 20 to 200 cm⁻¹ apart. PBEsol's wavenumbers lie a mean 3.2% below r²SCAN+rVV10's, and it agrees on the order of 21 of 21 pairs of bands 20 to 200 cm⁻¹ apart.", "positions_Å": "In63 1.47 2.62 14.92; O69 -0.54 6.65 15.75; Zn73 -0.56 8.42 15.02; Ga81 -2.39 6.38 15.23; O82 0.86 4.35 15.90; Ga84 0.19 5.31 14.40; Zn106 0.24 5.43 17.30; C107 -0.97 7.39 18.99; C108 -0.15 6.11 19.06; H109 -1.20 7.79 19.99; H110 -0.44 8.18 18.45; H111 -1.93 7.23 18.48; H112 -0.68 5.34 19.63; H113 0.79 6.28 19.60"}, "difference_spectrum": {"about": "r²SCAN+rVV10's harmonic spectrum of the moving groups alone, after the step less before, for a field along the normal, with Gaussian lines 20 cm⁻¹ wide at half height. These are its largest peaks above 1080 cm⁻¹ that come from the bands given, each as the km/mol of one line of the same height. A band that only shifts makes a loss beside a gain, though one of the two can be too low or too weak to be listed. Gases aren't included. Nor are any groups that were held, whose intensities can change by as much or more, as an adsorbate screens or turns them.", "peaks": [{"per_cm": 3804, "mostly": "O–H stretch of OH on Ga and In"}, {"per_cm": 3053, "gain": 35, "mostly": "antisymmetric C–H stretch of CH₃ on C"}, {"per_cm": 3020, "gain": 11, "mostly": "symmetric C–H stretch of CH₂ on C and Zn"}, {"per_cm": 2988, "gain": 4.4, "mostly": "symmetric C–H stretch of CH₃ on C"}, {"per_cm": 1483, "gain": 1.3, "mostly": "antisymmetric deformation of CH₃ on C"}, {"per_cm": 1392, "gain": 2.3, "mostly": "umbrella of CH₃ on C"}, {"per_cm": 1190, "gain": 11, "mostly": "wag of CH₂ on C and Zn"}], "held_groups": "By PBEsol's forces in fields of ±0.1 V/Å, and with each bond as a local mode, the held bonds' stretches' summed normal intensity goes from 69 to 47 km/mol for 7 O–H."}, "notes_on_the_results": {"doubts": ["r²SCAN+rVV10's force constants after the step are noisy, as two that should be equal differ by 0.6 eV/Å²."]}, "run_times": ["r²SCAN+rVV10 relaxation in VASP, after a rough warm-up in PBEsol, 2 runs (105 to 112 atoms): 2,192 to 5,800 s each on 32 vCPUs (AMD EPYC, Intel Xeon).", "r²SCAN+rVV10 force constants and dipole derivatives by finite differences in VASP, after a rough warm-up in PBEsol, 6 runs (105 to 112 atoms): 2,297 to 8,619 s each on 32 vCPUs (AMD EPYC, Intel Xeon).", "rev-vdW-DF2 relaxation in VASP, after a rough warm-up in PBEsol, 2 runs (105 to 112 atoms): 6,753 to 7,841 s each on 16 vCPUs (AMD EPYC).", "rev-vdW-DF2 force constants and dipole derivatives by finite differences in VASP, after a rough warm-up in PBEsol, 4 runs (105 to 112 atoms): 1,369 to 13,716 s each on 16 vCPUs (AMD EPYC, Intel Xeon).", "PBEsol relaxation in VASP, after a rough warm-up in PBEsol, 2 runs (105 to 112 atoms): 1,062 to 1,865 s each on 16 vCPUs (AMD EPYC, Intel Xeon).", "PBEsol force constants and dipole derivatives by finite differences in VASP, after a rough warm-up in PBEsol, 4 runs (105 to 112 atoms): 968 to 8,870 s each on 16 vCPUs (AMD EPYC, Intel Xeon).", "PBEsol Born charges by perturbation theory in VASP, after a rough warm-up in PBEsol, 2 runs (105 to 112 atoms): 8,362 to 17,791 s each on 16 vCPUs (AMD EPYC).", "PBEsol forces in two fields along the normal in VASP, after a rough warm-up in PBEsol, 2 runs (105 to 112 atoms): 698 to 1,064 s each on 16 vCPUs (AMD EPYC)."]}